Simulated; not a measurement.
{"step": "PH2* → PH* + H*", "face": "Co(0001)", "about": "Part of a network of reactions for the thermal atomic layer deposition of Co on itself. The slab was cut from the crystal at rev-vdW-DF2's lattice (a = 2.478, c = 4.003 Å), and is 6.0 Å thick, with its lowest 50% of atoms held. It's a magnet in rev-vdW-DF2, with up to 1.7 μB on an atom, and the learned potentials that proposed its structures take no spin. In rev-vdW-DF2's tests of this slab with Cl, CO and an adatom, a finer k-mesh than the energies' moved an energy of adsorption by up to 0.02 eV (1.2%), a wider cell (where the site was the same) by 0.01 eV (0.7%), and more held layers by 0.02 eV (0.9%), where the percentages are of those energies' mean size. r²SCAN+rVV10 makes the clean slab a stronger magnet than rev-vdW-DF2 does (1.80 μB an atom against 1.67), and can stand apart on it: counted from CH₄ and H₂, it puts a C atom 0.67 eV higher, against at most 0.13 on the pure metals without spin.", "method": "Plane-wave PAW DFT in our DFT code. rev-vdW-DF2 made the structures and vibrations, from starts that learned potentials proposed, and r²SCAN+rVV10, optB88-vdW and RPBE are single points on those structures. optB88-vdW is close kin to rev-vdW-DF2, so their agreement shows little, and RPBE has no dispersion, so it binds large fragments too weakly. A star marks what is adsorbed. Each fragment is alone in its cell on a clean face, where a film that grows is crowded and rough. Energies are electronic, with no zero-point energy unless they say so. The slab is Co64, with its lowest 32 atoms held, in a cell of 0.85 nm² by 22.5 Å, with a dipole correction. Its k-mesh is 2×2 shifted for structures and 3×3 shifted for energies, which are extrapolated from a Gaussian smearing of 0.2 eV. Each energy had a search for lower electronic states. rev-vdW-DF2's also tested for a magnet, and the other methods have spin only where it found one. Wavenumbers are with the slab held still, so by the reduced mass the stretch of a bond to one of its atoms is too low, by up to about half where that atom is much the lighter. Reactants and products are each at their lowest found, and apart, from runs that aren't among those timed here. Atoms count as bonded within 1.22 times the sum of their covalent radii plus 0.1 Å, and hollows of different stacking aren't told apart.", "search": "The learned potential PET-MAD began 18 scans and 40 guesses with the bonds half made, and refined the lowest, which it also tried at 24 other places. Another learned potential climbed from 32 copies of the lowest tops. DFT tried 1 of the lowest paths, and a lower one may exist. Moves between sites and conformers are taken to be faster than the step. One calculator jumped between all these structures, which is the likely cause of any warning on its trajectory's energy.", "known_errors": ["Against 15 barriers of small molecules on Ru, Rh, Ir and NiAl, derived from measurements (three are those of functionals that match molecular beams, one of them RPBE), the mean absolute error was 0.41 eV (46% of the mean size) in rev-vdW-DF2, 0.50 (55%) in r²SCAN+rVV10, 0.35 (39%) in optB88-vdW and 0.16 (18%) in RPBE. On average rev-vdW-DF2 put the 7 from the gas 0.56 eV (77%) too low, the 5 splittings on the surface 0.29 eV (31%) too low and the 3 recombinations 0.28 eV (22%) too high. In rev-vdW-DF2, 29 differences between them of over 0.2 eV (0.87 on average) were 58% off, and 86% had the right sign. So rev-vdW-DF2 missed our pass mark (0.2 eV and 25%, with differences under 50% off and 85% right in sign). RPBE met it. Trends between faces are barely tested. No measured case had a halogen, a precursor or a large ligand, or was on Mo or a silicide.", "A random 162 steps were searched again on PET-MAD alone, about three times as hard and from another seed. In rev-vdW-DF2 its top was over 0.1 eV lower (about 14% of a typical barrier) in 24, and that much higher in 11. Only 10 of the lower ones were converged saddles that lead to the products, and those were at most 0.5 eV lower.", "As a test of the program alone, VASP made r²SCAN+rVV10 single points on the same structures for 1099 steps of smaller fragments without spin. Its barriers differed from our DFT code's by a mean 0.004 eV (0.6% of their mean size), and by at most 0.03."], "outcome": "The top is a saddle that was converged on DFT's forces, with a negative curvature along its mode. DFT relaxations from its two sides gave the structures before and after it. Those could stop at 0.05 eV/Å, so either may be a shelf and no true minimum. The saddle's mode hardly changes the reacting P–H distance, so it's mainly another motion, such as a turn, a slide or an approach to the slab.", "top_above_the_reactants_eV": {"rev-vdW-DF2": 0.15, "r²SCAN+rVV10": 0.12, "optB88-vdW": 0.1, "RPBE": 0.08, "range": "0.07 eV, 62% of their mean size (0.05 eV without RPBE)"}, "reaction_energy_eV": {"rev-vdW-DF2": -0.49, "r²SCAN+rVV10": -0.39, "optB88-vdW": -0.5, "RPBE": -0.45, "range": "0.11 eV, 24% of their mean size (0.11 eV without RPBE)", "signs": "agree"}, "rates": {"about": "By transition-state theory, at kT/h over the highest in free energy of the top and the two sides, with no tunnelling, diffusion or count of equivalent paths. Where two fragments meet, a constant is per site, and is to be multiplied by both coverages. The adsorbate's atoms vibrate harmonically on a rigid slab, with imaginary modes and those under 50 cm⁻¹ raised to that, which understates the entropy of what is loosely bound.", "°C": [200, 300, 400], "forward": {"rev-vdW-DF2_zero_point_change_to_the_top_eV": 0.05, "rev-vdW-DF2_prefactor_over_the_top_at_300_°C_per_s": "5.3e+12", "log10_rate_constant_per_s": {"rev-vdW-DF2": [10.5, 10.9, 11.2], "r²SCAN+rVV10": [10.8, 11.2, 11.4], "optB88-vdW": [11.1, 11.4, 11.6], "RPBE": [11.3, 11.6, 11.8], "range": [0.8, 0.7, 0.6], "range_without_RPBE": [0.6, 0.5, 0.4]}}, "backward": {"rev-vdW-DF2_zero_point_change_to_the_top_eV": 0.02, "rev-vdW-DF2_prefactor_over_the_top_at_300_°C_per_s": "9.4e+12", "log10_rate_constant_per_s": {"rev-vdW-DF2": [5.9, 7.2, 8.1], "r²SCAN+rVV10": [7.3, 8.3, 9.1], "optB88-vdW": [6.4, 7.6, 8.4], "RPBE": [7.2, 8.2, 9.0], "range": [1.4, 1.1, 1.0], "range_without_RPBE": [1.4, 1.1, 1.0]}}}, "in_rev-vdW-DF2": {"apart": {"PH2*": "P to 3 Co; H to 1 Co (×2)", "H*": "H to 3 Co", "PH*": "P to 3 Co"}, "along_the_path": {"before": {"eV_against_the_top_on_the_structures_mesh": -0.05, "parting_P1–H2_Å": 1.43, "bonded": "P to 3 Co"}, "top": {"eV_against_the_top_on_the_structures_mesh": 0.0, "parting_P1–H2_Å": 1.46, "bonded": "P to 3 Co"}, "after": {"eV_against_the_top_on_the_structures_mesh": -0.62, "parting_P1–H2_Å": 3.02, "bonded": "P to 3 Co; H to 3 Co"}}, "at_the_top": {"bonds_to_the_slab_Å": {"P1–Co(s)": [2.17, 2.17, 2.46]}, "own_bonds_Å": {"P1–H2": 1.46, "P1–H3": 1.43}, "bader_charge_e": -0.15, "bader_charges_e": {"P1": 0.68, "H2": -0.42, "H3": -0.41}, "work_function_eV": {"clean": 5.21, "with_it": 4.78}, "d_band_centre_of_the_bonded_atoms_when_clean_eV": -1.39, "moment_of_the_cell_μB": {"clean": 106.89, "with_it": 105.71}, "largest_move_of_a_slab_atom_Å": 0.08, "wavenumbers_cm-1": "164i 209 231 332 343 487 1022 2070 2275", "structure_Å": "P1 0.00 0.00 1.73; H2 0.01 1.37 2.22; H3 -0.01 -0.64 3.00; Co(s) 1.31 -0.40 0.04; Co(s) 0.00 1.79 0.04; Co(s) -1.30 -0.40 0.04"}}, "run_times": ["a search for a fragment's poses with the learned potential PET-MAD (67 atoms): 296 s on 16 vCPUs (Intel Xeon).", "a search for a step's saddles with the learned potential PET-MAD (67 atoms): 528 s on 16 vCPUs (Intel Xeon).", "rev-vdW-DF2 search for a saddle and its ends in our DFT code, with the learned potential PET-MAD choosing the steps (67 atoms): 553 s on 16 vCPUs (AMD EPYC).", "rev-vdW-DF2 relaxation of a slab in our DFT code (64 atoms): 82 s on 16 vCPUs (Intel Xeon).", "rev-vdW-DF2 single point on a slab in our DFT code, with a search for lower electronic states, 3 runs (64 to 67 atoms): 138 to 423 s each on 16 vCPUs (AMD EPYC, Intel Xeon).", "r²SCAN+rVV10 single point on a slab in our DFT code, with a search for lower electronic states, 2 runs (64 to 67 atoms): 241 to 372 s each on 16 vCPUs (AMD EPYC).", "optB88-vdW single point on a slab in our DFT code, with a search for lower electronic states, 2 runs (64 to 67 atoms): 187 to 277 s each on 16 vCPUs (AMD EPYC, Intel Xeon).", "RPBE single point on a slab in our DFT code, with a search for lower electronic states, 2 runs (64 to 67 atoms): 124 to 284 s each on 16 vCPUs (AMD EPYC).", "searches for saddles and their ends with a learned potential, and not DFT (67 atoms): 17 s on one shared H100.", "rev-vdW-DF2 force constants of an adsorbate by finite differences in our DFT code (67 atoms): 388 s on 16 vCPUs (Intel Xeon)."]}